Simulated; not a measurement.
{"formula": "Y2AuSi2", "space_group": "C2/m", "property": "Mössbauer parameters", "of": {"nucleus": "197Au"}, "method": {"name": "r²SCAN", "program": "dft", "known_error": "Those of linear gold(I) were 11 to 38% too small, and those of square-planar gold(III) up to 1.9 mm/s off, most of all where the measured one is near zero. These runs use the DFT code's usual PAW data, as the ground state did."}, "notes": ["The hyperfine field rests on the calculated magnetic order, leaves out its orbital and dipolar parts, which can be as large, and isn't given as a value. It has hardly been tested at this nucleus, and may be several times off.", "Spin–orbit coupling is left out, which can move the gradients at and beside Au. In our tests it moved some heavy elements' by next to nothing, and Bi's in Bi₂Se₃ by over half.", "The gradients are those of the magnetic state, whose order, uneven filling of the orbitals or slight distortion can give a site a gradient or an asymmetry that the structure's symmetry forbids.", "The line was fitted to shifts from −1.47 to +2.45 mm/s, so one outside that range may be further off."], "caution": "The crystal's structure or ground state is in some doubt; see the notes after the results.", "structure": {"cell": {"a": 10.559, "b": 4.289, "c": 10.291, "beta": 118.29}, "sites": [["Y", "4i", 0.0071, 0, 0.3228], ["Y", "4i", 0.1886, 0, 0.1012], ["Au", "4i", 0.2734, 0, 0.6539], ["Si", "4i", 0.3692, 0, 0.4375], ["Si", "4i", 0.4792, 0, 0.1094]], "relaxed_in": "r²SCAN", "starting_structure": "a calculated one from the Alexandria database"}, "values": {"sites": {"Au": {"isomer_shift_mm_per_s": null, "quadrupole_splitting_mm_per_s": 1.76, "Vzz_1e21_V_per_m2": 16.5, "asymmetry": 0.17, "Vzz_axis": "at 88° to its shortest bond (to Si)", "contact_hyperfine_field_T": null}}}, "ground_state": {"method": "r²SCAN", "program": "dft", "energy_above_hull_meV_per_atom": 42, "magnetic_order": "ferromagnetic", "kind_of_order_is_decided_in_this_method": false}, "notes_on_the_results": {"notes": ["The parameters are for atoms at rest. Velocities are for the γ ray of 77.3 keV. The splitting has the sign of eQVzz, for the ground level's tabulated quadrupole moment Q of +547 mb (Stone, IAEA, INDC(NDS)-0833, 2021).", "At Au the isomer shift comes out as +3.81 mm/s.", "At Au the calculation gives a contact hyperfine field of −4.6 T, counted as positive along the crystal's net spin moment.", "By Löwdin's projections in the DFT code, Au's d orbitals hold 9.53 electrons, and dxy + dx²−y² − (dxz + dyz)/2 − dz² is −0.05, with z along the axis of Vzz. These counts move charge from anions to cations, so they compare only between sites with like neighbours, and to about 0.03 electron. A positive imbalance makes Vzz more positive, but uneven p orbitals, which aren't counted, often outweigh it.", "The isomer shift is against a source in Pt, from the density at the nucleus by a straight line that is fitted to the measured shifts of 12 sites. It misses those by nearly a fifth of their range, so the shift isn't given as a value.", "The remaining notes are on the crystal's structure and ground state.", "The magnetic order is undecided, since a rougher run with opposed spins, which are slight within the atomic spheres, ended near or below parallel spins and wasn't followed up. DFT often gives a metal weak moments that the real one lacks, so this one's may not be real."]}, "run_times": {"this_property": ["r²SCAN single point with electric field gradients (10 atoms, 2,304 k-points, spin-polarised): 3.1 min on 16 vCPUs (Intel Xeon).", "r²SCAN single point with electric field gradients on a coarser k-mesh as a check (10 atoms, 960 k-points, spin-polarised): 1.9 min on 16 vCPUs (Intel Xeon).", "r²SCAN single point, 2 runs (10 atoms, 480 k-points, spin-polarised): 44 to 60 s each on 16 vCPUs (AMD EPYC).", "Together these used 1.8 vCPU-hours."]}}